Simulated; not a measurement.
{"formula": "SrRh3B2", "space_group": "P6/mmm", "property": "plasma frequency and Fermi velocity", "method": {"name": "r²SCAN", "program": "The DFT code and BoltzTraP2 26.3.1", "known_error": "In our tests on 28 metals, its plasma frequencies missed the measured ones by 13% in the median and were mostly too high, most of all in the magnets Fe and FeSn, at 1.7 and 2.6 times the measured."}, "notes": ["BoltzTraP2 interpolated the bands from 228 irreducible k-points. The sums over the Fermi surface are at 300 K, without spin–orbit coupling. The plasma frequency is Drude's, unscreened. All electrons are taken to have one mean free path λ, which isn't calculated. Correlations that make electrons heavier are left out."], "structure": {"cell": {"a": 5.642, "c": 2.932}, "sites": [["Sr", "1a", 0, 0, 0], ["Rh", "3g", 0.5, 0, 0.5], ["B", "2c", "1/3", "2/3", 0]], "relaxed_in": "r²SCAN", "starting_structure": "a calculated one, made by putting other elements into a structure from the Materials Project or the Crystallography Open Database and relaxing it with the learned potential PET-OMat"}, "values": {"plasma_frequency_eV": 3.65, "rms_fermi_velocity_1e5_m_per_s": 5.7, "resistivity_times_mean_free_path_1e-16_ohm_m2": 22.4, "lowest_plasma_frequency_eV": 3.2, "highest_plasma_frequency_eV": 4.41, "resistivity_times_mean_free_path_along_best_axis_1e-16_ohm_m2": 15.6, "resistivity_times_mean_free_path_along_worst_axis_1e-16_ohm_m2": 28.7}, "ground_state": {"method": "r²SCAN", "program": "dft", "energy_above_hull_meV_per_atom": 0, "magnetic_order": "none"}, "notes_on_the_results": {"notes": ["The plasma frequency is 3.20 eV in the ab plane and 4.41 along c, with a root mean square of 3.65. On their own k-mesh, these sums have 0.21 states per eV and atom at the Fermi level.", "The resistivity times λ is 28.7 × 10⁻¹⁶ Ω m² in the ab plane and 15.6 along c, with a harmonic mean of 22.4."]}, "run_times": {"this_property": ["r²SCAN single point with band energies, 3 runs (6 atoms, 637 k-points): from 12 s (bands at 90 k-points) to 14 s (bands at 320 k-points) on 4 vCPUs (AMD EPYC), summing to 39 s.", "BoltzTraP2, band interpolation and Boltzmann transport, 2 runs (6 atoms, 5 bands): 10 s (90 irreducible k-points) and 10 s (228 irreducible k-points) on 4 vCPUs (AMD EPYC).", "Together these used 3.9 vCPU-minutes."]}}